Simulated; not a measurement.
{"title": "Cu dissolved in Ti", "series": ["Cu in elemental metals, between the sites", "Cu in elemental metals, on the host's site", "Guests in Ti, between the sites", "Guests in Ti, on the host's site"], "method": "Plane-wave PAW DFT in our DFT code, in a neutral periodic cell of the ideal crystal, of fixed size, at 0 K, with no zero-point energy or spin–orbit coupling. The learned potential PET-OMat-S 1.0 proposed starting structures, and gives none of the values. r²SCAN relaxed them with quicker settings: a 2×2×2 k-mesh, a smearing of 0.2 eV, coarser grids, larger cores for a host's late metals, and plane waves that fade out around 390 eV. r²SCAN's energies are single points at those structures, on a 6×6×5 mesh (interpolated from a coarser one) with that cutoff at 450 eV and a search for lower electronic and magnetic states, and are extrapolated from a smearing of 0.1 eV to none. PBEsol, RPBE and optB86b-vdW gave single points on the coarse mesh, with spin only where r²SCAN has moments and with those structures stretched to each one's own lattice, and take r²SCAN's correction for the mesh.", "definitions": "A solution energy is that of putting one guest atom in the crystal, and is positive where that costs energy. The guest comes from face-centred cubic Cu. A removed host atom joins the host. A relaxation volume is by how much the defect would swell the crystal at a fixed shape (which the bulk modulus also assumes), from the cell's pressure. The strain energy is roughly what that swelling would take off the solution energy, and hasn't been taken off. A route's highest saddle includes the making of any vacancy, and so is its activation energy in equilibrium, along its easiest direction. Routes and sites that aren't listed aren't compared, and may be lower.", "known_errors": "These solution energies haven't been checked against measurements. Fast diffusers' activation energies in Ti and Zr were on average 24% off the measured ones. That misses our mark for the values. In metals, solutes' activation energies by vacancies were on average 6% off the measured ones, and their differences 74%. That misses our mark for the differences. In tests, a final mesh 1.6 times as dense moved 9 solution energies by 0.03 eV on average (0.9% of their size, and 0.06 eV at most). Cells of twice the size moved 15 solution energies by 0.05 eV on average (1.4% of their size, and 0.19 eV at most). VASP in our DFT code's place moved 9 solution energies by 0.01 eV on average (0.3% of their size, and 0.03 eV at most).", "host": {"name": "Ti", "structure": "hexagonal close-packed", "space_group": "P6_3/mmc (194)", "r²SCAN lattice constants, Å": [2.936, 2.936, 4.639], "r²SCAN bulk modulus, GPa": 117, "supercell": "96 sites, at least 11.74 Å from their images"}, "sites": {"on the Ti site": {"solution energy, eV": {"r²SCAN": 0.2, "PBEsol": 0.13, "RPBE": 0.14, "optB86b-vdW": 0.11}, "agreement": "r²SCAN, PBEsol, RPBE and optB86b-vdW put it from 0.11 to 0.20 eV, a spread of 45% of r²SCAN's value.", "in r²SCAN": {"guest's nearest atoms' distances, Å": {"Ti": [2.82, 2.82, 2.82, 2.82, 2.82, 2.82, 2.9, 2.9, 2.9, 2.91, 2.91, 2.91]}, "guest's moment, μB": 0.0, "relaxation volume, Å³": -6.4, "those distances in the perfect crystal, Å": {"Ti": [2.87, 2.87, 2.87, 2.87, 2.87, 2.87, 2.94, 2.94, 2.94, 2.94, 2.94, 2.94]}, "guest's distance from the site, Å": 0.0, "largest move of a host atom, Å": 0.06, "strain energy of the fixed cell, eV": 0.01, "atoms around the guest (x y z from it, Å)": "Ti -1.44 -0.82 -2.28; Ti 0.00 1.66 -2.28; Ti -1.44 -0.83 2.28; Ti 1.43 -0.83 -2.28; Ti 0.00 1.66 2.28; Ti 1.44 -0.82 2.29; Ti 2.90 0.05 0.00; Ti 1.41 -2.54 0.00; Ti -1.41 -2.54 0.00; Ti 1.49 2.50 0.00; Ti -2.91 0.06 0.00; Ti -1.50 2.49 0.00"}}, "added, as an interstitial": {"solution energy, eV": {"r²SCAN": 1.95, "PBEsol": 1.89, "RPBE": 2.05, "optB86b-vdW": 1.9}, "agreement": "r²SCAN, PBEsol, RPBE and optB86b-vdW put it from 1.89 to 2.05 eV, a spread of 8% of r²SCAN's value.", "in r²SCAN": {"form": "The guest is on a site of Ti, 0.69 Å from its centre. An atom of Ti (2.3 Å from the guest) lies off the sites, 2.19 Å from an atom of Ti.", "guest's nearest atoms' distances, Å": {"Ti": [2.29, 2.48, 2.49, 2.5, 2.52, 2.89, 2.89]}, "guest's moment, μB": 0.0, "relaxation volume, Å³": 12.9, "atoms around the guest (x y z from it, Å)": "Ti -1.99 1.15 0.02; Ti 2.45 0.39 0.02; Ti 0.89 -2.32 0.02; Ti 0.85 -0.49 -2.30; Ti 0.85 -0.49 2.32; Ti 0.86 2.76 0.02; Ti -1.96 -2.12 0.01; Ti -0.59 2.04 -2.34; Ti -2.06 -0.51 -2.34; Ti -2.06 -0.51 2.36; Ti -0.59 2.04 2.36", "strain energy of the fixed cell, eV": 0.04}}}, "compared": {"lowest of these sites": {"r²SCAN": "Ti site", "PBEsol": "Ti site", "RPBE": "Ti site", "optB86b-vdW": "Ti site"}, "each route's highest saddle over the guest on its lowest site, eV": {"as an interstitial": {"r²SCAN": 2.02, "PBEsol": 2.04, "RPBE": 2.1, "optB86b-vdW": 2.06}, "by vacancies": {"r²SCAN": 3.17, "PBEsol": 3.01, "RPBE": 2.78, "optB86b-vdW": 2.93}}, "lowest of these routes": {"r²SCAN": "as an interstitial", "PBEsol": "as an interstitial", "RPBE": "as an interstitial", "optB86b-vdW": "as an interstitial"}}, "run_times": ["r²SCAN relaxation of the perfect supercell, in our DFT code (96 atoms): 96 s on 16 vCPUs (AMD EPYC).", "r²SCAN single points at the full cutoff, on the fine mesh with a search for lower electronic states, and on the coarse mesh, in our DFT code, 5 runs (96 to 97 atoms): 703 to 2,199 s each on 16 vCPUs (AMD EPYC).", "single points in PBEsol, RPBE, optB86b-vdW, in our DFT code, 3 runs (96 to 97 atoms): 159 to 896 s each on 8 vCPUs (AMD EPYC).", "relaxations of a reference crystal or molecule in each functional, in our DFT code, 4 runs (1 to 2 atoms): 7 to 13 s each on 8 vCPUs (AMD EPYC).", "a search for single sites' forms with the learned potential PET-OMat-S 1.0, which only proposes structures (96 atoms): 42 s on 4 vCPUs (AMD EPYC).", "r²SCAN relaxations of one site, in our DFT code (96 atoms): 118 s on 8 vCPUs (AMD EPYC).", "a search for forms and paths with the learned potential PET-OMat-S 1.0, which only proposes structures (97 atoms): 255 s on 8 vCPUs (Intel Xeon).", "a stretch of the search for the lowest path, which is many r²SCAN relaxations and elastic bands, in our DFT code, 6 runs (97 atoms): 2,108 to 3,360 s each on 16 vCPUs (AMD EPYC)."]}